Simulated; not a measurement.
{"material": "amorphous Ti₀.₆Hf₀.₄O₂ on GaN", "family": "amorphous insulators on GaN and silicon carbide", "design": {"channel": "GaN", "host": "Ti", "guest": "Hf", "share": 0.4, "nitrogen": 0}, "what": "one periodic stack of amorphous Ti₀.₆Hf₀.₄O₂ and GaN(0001), with two interfaces", "formula": "Ga120Hf14Ti21H18N120O79", "method": "Quenched from the melt with the learned potential PET-MAD, and partly relaxed in r²SCAN with the channel's inner planes held. The barriers use this stack's line-up, HSE06 edges for the channel, and dielectric-dependent PBE0 edges for the vibrating glass. The channel is two mirrored halves, whose backs are capped with hydrogen and face each other across a gap.", "check_against_measurements": {"summary": "Barriers for holes were compared with 18 photoemission values from three groups, mostly of simple oxides on GaN. A change of insulator within one group's values was 0.63 eV off, against 1.03 eV for predicting no change, but among the metal oxides alone it was hardly better than predicting no change. Barriers for electrons failed the same check (1.6 eV off, no better than no change), and oxynitrides, the interface's own dipole and the other properties are unchecked.", "properties": {"barrier for holes": {"bar": "missed, with an error in a change of 0.63 eV, where 0.5 was allowed and predicting no change gives 1.03", "least_change_taken_as_resolved": "0.65 eV"}}, "failed": {"barrier for electrons": "an error in a change of 1.63 eV, against a bar of 0.50 and 1.60 for predicting no change"}}, "known_limit": "Against 12 measured cases on GaN and SiC, ten of this method's conduction edges were within about 0.8 eV, as often high as low. MgO's was about 3 eV too low, and that of an oxide of Al and Ti 1.5 eV too high. So a change in the barrier for electrons between insulators was no better than predicting none.", "caveats": ["By our own rule, a cell is partly crystallised if its cations' strongest Bragg peak is over half a perfect crystal's. Glassy ones have 0.15 to 0.4 of it, and some lie between.", "The hybrid's gaps of these glasses can miss those of real films by about 2 eV either way. Silica's is 9.9 eV against a measured 8.9 (Afanas'ev and Stesmans, 2000), and MgO's barriers on GaN are 2.3 eV for holes and 0.1 for electrons, against a measured 1.2 and 2.8 (Supardan and colleagues, 2019)."], "against_photoemission": "This very pair wasn't compared. In the check's TiO₂ on GaN, the insulator's conduction edge over the channel's valence edge is 0.53 eV above one group's measured value, and the barrier for holes is 0.34 eV above one group's measured value. This design may miss by another amount.", "quench_ps": 13.8, "partly_crystallised": false, "strongest_bragg_peak_of_the_cations": 0.203, "barriers_ev": {"electrons": 0.867, "holes": 0.893}, "r2scan_gap_at_one_k_point_ev": 2.401, "largest_force_left_ev_angstrom": 0.122, "structure_from_learned_potential": {"lattice_angstrom": [[9.567, 5.524, 0.0], [-9.567, 5.524, 0.0], [0.0, 0.0, 44.268]], "sites_fractional": [["Ga", 0.9989, 0.4981, 0.6322], ["Ga", 0.1656, 0.8334, 0.6312], ["Ga", 0.995, 0.9997, 0.6338], ["Ga", 0.1643, 0.3306, 0.6341], ["Ga", 0.332, 0.6675, 0.6347], ["Ga", 0.3357, 0.1673, 0.6333], ["Ga", 0.5022, 0.5106, 0.6295], ["Ga", 0.6524, 0.8222, 0.6325], ["Ga", 0.4966, 0.9951, 0.6355], ["Ga", 0.6681, 0.3351, 0.6376], ["Ga", 0.8334, 0.6698, 0.6342], ["Ga", 0.8298, 0.1668, 0.6349], ["N", 0.1645, 0.6655, 0.6184], ["N", 0.3335, 0.9988, 0.6185], ["N", 0.1657, 0.1641, 0.6196], ["N", 0.3297, 0.499, 0.62], ["N", 0.493, 0.8327, 0.6176], ["N", 0.5036, 0.3405, 0.6207], ["N", 0.6704, 0.6671, 0.617], ["N", 0.8238, 0.9952, 0.6204], ["N", 0.6622, 0.166, 0.6212], ["N", 0.8322, 0.5023, 0.6201], ["N", 0.9989, 0.8357, 0.6193], ["N", 0.9983, 0.3307, 0.6189], ["Ga", 0.1667, 0.6665, 0.5749], ["Ga", 0.3342, 0.9996, 0.575], ["Ga", 0.1667, 0.166, 0.5754], ["Ga", 0.332, 0.5001, 0.575], ["Ga", 0.4987, 0.8337, 0.5747], ["Ga", 0.5015, 0.3338, 0.5756], ["Ga", 0.6681, 0.6673, 0.5738], ["Ga", 0.8318, 0.9995, 0.5757], ["Ga", 0.6656, 0.1663, 0.5764], ["Ga", 0.8326, 0.5002, 0.5758], ["Ga", 0.9996, 0.8336, 0.5751], ["Ga", 0.9996, 0.3328, 0.5751], ["N", 0.0, 0.5, 0.5607], ["N", 0.1667, 0.8333, 0.5607], ["N", 0.0, 0.0, 0.5607], ["N", 0.1667, 0.3333, 0.5607], ["N", 0.3333, 0.6667, 0.5607], ["N", 0.3333, 0.1667, 0.5607], ["N", 0.5, 0.5, 0.5607], ["N", 0.6667, 0.8333, 0.5607], ["N", 0.5, 0.0, 0.5607], ["N", 0.6667, 0.3333, 0.5607], ["N", 0.8333, 0.6667, 0.5607], ["N", 0.8333, 0.1667, 0.5607], ["Ga", 0.0, 0.5, 0.5165], ["Ga", 0.1667, 0.8333, 0.5165], ["Ga", 0.0, 0.0, 0.5165], ["Ga", 0.1667, 0.3333, 0.5165], ["Ga", 0.3333, 0.6667, 0.5165], ["Ga", 0.3333, 0.1667, 0.5165], ["Ga", 0.5, 0.5, 0.5165], ["Ga", 0.6667, 0.8333, 0.5165], ["Ga", 0.5, 0.0, 0.5165], ["Ga", 0.6667, 0.3333, 0.5165], ["Ga", 0.8333, 0.6667, 0.5165], ["Ga", 0.8333, 0.1667, 0.5165], ["N", 0.1667, 0.6667, 0.502], ["N", 0.3333, 1.0, 0.502], ["N", 0.1667, 0.1667, 0.502], ["N", 0.3333, 0.5, 0.502], ["N", 0.5, 0.8333, 0.502], ["N", 0.5, 0.3333, 0.502], ["N", 0.6667, 0.6667, 0.502], ["N", 0.8333, 1.0, 0.502], ["N", 0.6667, 0.1667, 0.502], ["N", 0.8333, 0.5, 0.502], ["N", 0.0, 0.8333, 0.502], ["N", 1.0, 0.3333, 0.502], ["Ga", 0.1667, 0.6667, 0.4578], ["Ga", 0.3333, 1.0, 0.4578], ["Ga", 0.1667, 0.1667, 0.4578], ["Ga", 0.3333, 0.5, 0.4578], ["Ga", 0.5, 0.8333, 0.4578], ["Ga", 0.5, 0.3333, 0.4578], ["Ga", 0.6667, 0.6667, 0.4578], ["Ga", 0.8333, 1.0, 0.4578], ["Ga", 0.6667, 0.1667, 0.4578], ["Ga", 0.8333, 0.5, 0.4578], ["Ga", 0.0, 0.8333, 0.4578], ["Ga", 1.0, 0.3333, 0.4578], ["N", 0.0, 0.5, 0.4433], ["N", 0.1667, 0.8333, 0.4433], ["N", 0.0, 0.0, 0.4433], ["N", 0.1667, 0.3333, 0.4433], ["N", 0.3333, 0.6667, 0.4433], ["N", 0.3333, 0.1667, 0.4433], ["N", 0.5, 0.5, 0.4433], ["N", 0.6667, 0.8333, 0.4433], ["N", 0.5, 0.0, 0.4433], ["N", 0.6667, 0.3333, 0.4433], ["N", 0.8333, 0.6667, 0.4433], ["N", 0.8333, 0.1667, 0.4433], ["Ga", 0.0, 0.5, 0.3991], ["Ga", 0.1667, 0.8333, 0.3991], ["Ga", 0.0, 0.0, 0.3991], ["Ga", 0.1667, 0.3333, 0.3991], ["Ga", 0.3333, 0.6667, 0.3991], ["Ga", 0.3333, 0.1667, 0.3991], ["Ga", 0.5, 0.5, 0.3991], ["Ga", 0.6667, 0.8333, 0.3991], ["Ga", 0.5, 0.0, 0.3991], ["Ga", 0.6667, 0.3333, 0.3991], ["Ga", 0.8333, 0.6667, 0.3991], ["Ga", 0.8333, 0.1667, 0.3991], ["N", 0.1667, 0.6667, 0.3847], ["N", 0.3333, 1.0, 0.3847], ["N", 0.1667, 0.1667, 0.3847], ["N", 0.3333, 0.5, 0.3847], ["N", 0.5, 0.8333, 0.3847], ["N", 0.5, 0.3333, 0.3847], ["N", 0.6667, 0.6667, 0.3847], ["N", 0.8333, 1.0, 0.3847], ["N", 0.6667, 0.1667, 0.3847], ["N", 0.8333, 0.5, 0.3847], ["N", 0.0, 0.8333, 0.3847], ["N", 1.0, 0.3333, 0.3847], ["H", 0.3333, 1.0, 0.3616], ["H", 0.1667, 0.1667, 0.3616], ["H", 0.3333, 0.5, 0.3616], ["H", 0.5, 0.8333, 0.3616], ["H", 0.6667, 0.6667, 0.3616], ["H", 0.6667, 0.1667, 0.3616], ["H", 0.8333, 0.5, 0.3616], ["H", 0.0, 0.8333, 0.3616], ["H", 1.0, 0.3333, 0.3616], ["Ga", 0.9992, 0.5005, 0.9998], ["Ga", 0.166, 0.8334, 0.9992], ["Ga", 0.0007, 0.0008, 0.0078], ["Ga", 0.165, 0.3355, 0.0004], ["Ga", 0.3322, 0.6695, 0.0007], ["Ga", 0.3329, 0.1638, 0.999], ["Ga", 0.4997, 0.4997, 0.9973], ["Ga", 0.6637, 0.8319, 0.0001], ["Ga", 0.5014, 0.0008, 0.9995], ["Ga", 0.6642, 0.3322, 0.001], ["Ga", 0.8325, 0.6705, 0.9993], ["Ga", 0.8336, 0.1696, 0.0006], ["N", 0.1657, 0.6683, 0.015], ["N", 0.3336, 0.9976, 0.0142], ["N", 0.1676, 0.1691, 0.0149], ["N", 0.3342, 0.5021, 0.0134], ["N", 0.4995, 0.8344, 0.0151], ["N", 0.4961, 0.3326, 0.0138], ["N", 0.6647, 0.6662, 0.014], ["N", 0.8322, 0.9997, 0.0141], ["N", 0.6657, 0.1656, 0.0157], ["N", 0.8318, 0.503, 0.0135], ["N", 0.0012, 0.834, 0.0153], ["N", 0.9992, 0.3344, 0.015], ["Ga", 0.1668, 0.667, 0.0586], ["Ga", 0.3337, 0.9994, 0.0582], ["Ga", 0.1689, 0.1688, 0.0594], ["Ga", 0.3345, 0.5009, 0.058], ["Ga", 0.4996, 0.8338, 0.0587], ["Ga", 0.4994, 0.3336, 0.058], ["Ga", 0.666, 0.666, 0.0581], ["Ga", 0.8313, 0.9999, 0.0593], ["Ga", 0.6659, 0.1661, 0.059], ["Ga", 0.8333, 0.5004, 0.0581], ["Ga", 0.0005, 0.8315, 0.0595], ["Ga", 1.0, 0.3338, 0.0587], ["N", 0.0, 0.5, 0.0731], ["N", 0.1667, 0.8333, 0.0731], ["N", 0.0, 0.0, 0.0731], ["N", 0.1667, 0.3333, 0.0731], ["N", 0.3333, 0.6667, 0.0731], ["N", 0.3333, 0.1667, 0.0731], ["N", 0.5, 0.5, 0.0731], ["N", 0.6667, 0.8333, 0.0731], ["N", 0.5, 0.0, 0.0731], ["N", 0.6667, 0.3333, 0.0731], ["N", 0.8333, 0.6667, 0.0731], ["N", 0.8333, 0.1667, 0.0731], ["Ga", 0.0, 0.5, 0.1173], ["Ga", 0.1667, 0.8333, 0.1173], ["Ga", 0.0, 0.0, 0.1173], ["Ga", 0.1667, 0.3333, 0.1173], ["Ga", 0.3333, 0.6667, 0.1173], ["Ga", 0.3333, 0.1667, 0.1173], ["Ga", 0.5, 0.5, 0.1173], ["Ga", 0.6667, 0.8333, 0.1173], ["Ga", 0.5, 0.0, 0.1173], ["Ga", 0.6667, 0.3333, 0.1173], ["Ga", 0.8333, 0.6667, 0.1173], ["Ga", 0.8333, 0.1667, 0.1173], ["N", 0.1667, 0.6667, 0.1318], ["N", 0.3333, 1.0, 0.1318], ["N", 0.1667, 0.1667, 0.1318], ["N", 0.3333, 0.5, 0.1318], ["N", 0.5, 0.8333, 0.1318], ["N", 0.5, 0.3333, 0.1318], ["N", 0.6667, 0.6667, 0.1318], ["N", 0.8333, 1.0, 0.1318], ["N", 0.6667, 0.1667, 0.1318], ["N", 0.8333, 0.5, 0.1318], ["N", 0.0, 0.8333, 0.1318], ["N", 1.0, 0.3333, 0.1318], ["Ga", 0.1667, 0.6667, 0.176], ["Ga", 0.3333, 1.0, 0.176], ["Ga", 0.1667, 0.1667, 0.176], ["Ga", 0.3333, 0.5, 0.176], ["Ga", 0.5, 0.8333, 0.176], ["Ga", 0.5, 0.3333, 0.176], ["Ga", 0.6667, 0.6667, 0.176], ["Ga", 0.8333, 1.0, 0.176], ["Ga", 0.6667, 0.1667, 0.176], ["Ga", 0.8333, 0.5, 0.176], ["Ga", 0.0, 0.8333, 0.176], ["Ga", 1.0, 0.3333, 0.176], ["N", 0.0, 0.5, 0.1905], ["N", 0.1667, 0.8333, 0.1905], ["N", 0.0, 0.0, 0.1905], ["N", 0.1667, 0.3333, 0.1905], ["N", 0.3333, 0.6667, 0.1905], ["N", 0.3333, 0.1667, 0.1905], ["N", 0.5, 0.5, 0.1905], ["N", 0.6667, 0.8333, 0.1905], ["N", 0.5, 0.0, 0.1905], ["N", 0.6667, 0.3333, 0.1905], ["N", 0.8333, 0.6667, 0.1905], ["N", 0.8333, 0.1667, 0.1905], ["Ga", 0.0, 0.5, 0.2347], ["Ga", 0.1667, 0.8333, 0.2347], ["Ga", 0.0, 0.0, 0.2347], ["Ga", 0.1667, 0.3333, 0.2347], ["Ga", 0.3333, 0.6667, 0.2347], ["Ga", 0.3333, 0.1667, 0.2347], ["Ga", 0.5, 0.5, 0.2347], ["Ga", 0.6667, 0.8333, 0.2347], ["Ga", 0.5, 0.0, 0.2347], ["Ga", 0.6667, 0.3333, 0.2347], ["Ga", 0.8333, 0.6667, 0.2347], ["Ga", 0.8333, 0.1667, 0.2347], ["N", 0.1667, 0.6667, 0.2491], ["N", 0.3333, 1.0, 0.2491], ["N", 0.1667, 0.1667, 0.2491], ["N", 0.3333, 0.5, 0.2491], ["N", 0.5, 0.8333, 0.2491], ["N", 0.5, 0.3333, 0.2491], ["N", 0.6667, 0.6667, 0.2491], ["N", 0.8333, 1.0, 0.2491], ["N", 0.6667, 0.1667, 0.2491], ["N", 0.8333, 0.5, 0.2491], ["N", 0.0, 0.8333, 0.2491], ["N", 1.0, 0.3333, 0.2491], ["H", 0.3333, 1.0, 0.2722], ["H", 0.1667, 0.1667, 0.2722], ["H", 0.3333, 0.5, 0.2722], ["H", 0.5, 0.8333, 0.2722], ["H", 0.6667, 0.6667, 0.2722], ["H", 0.6667, 0.1667, 0.2722], ["H", 0.8333, 0.5, 0.2722], ["H", 0.0, 0.8333, 0.2722], ["H", 1.0, 0.3333, 0.2722], ["O", 0.4069, 0.5833, 0.7238], ["Ti", 0.6576, 0.8195, 0.7598], ["Ti", 0.4761, 0.8575, 0.8195], ["O", 0.0249, 0.5218, 0.9596], ["Ti", 0.7795, 0.3556, 0.7863], ["O", 0.2838, 0.6537, 0.6756], ["Hf", 0.0011, 0.0626, 0.8813], ["O", 0.8446, 0.7831, 0.7916], ["O", 0.9832, 0.6024, 0.7221], ["O", 0.7828, 0.517, 0.8593], ["O", 0.8581, 0.1913, 0.6763], ["O", 0.8013, 0.2294, 0.7663], ["O", 0.1759, 0.16, 0.9108], ["Hf", 0.842, 0.6206, 0.7582], ["Ti", 0.8627, 0.9756, 0.8144], ["O", 0.171, 0.8489, 0.7745], ["O", 0.4787, 0.9465, 0.6768], ["O", 0.2651, 0.425, 0.8376], ["Hf", 0.5558, 0.5298, 0.9143], ["O", 0.488, 0.9826, 0.7915], ["O", 0.8038, 0.0233, 0.8895], ["Ti", 0.4495, 0.2097, 0.7596], ["O", 0.9192, 0.131, 0.838], ["Hf", 0.2118, 0.9901, 0.9268], ["O", 0.006, 0.7392, 0.8283], ["O", 0.9274, 0.3841, 0.8675], ["O", 0.4585, 0.3409, 0.7339], ["O", 0.9672, 0.0069, 0.6758], ["O", 0.5039, 0.6964, 0.9093], ["Ti", 0.5017, 0.8258, 0.9371], ["O", 0.6541, 0.6309, 0.7515], ["O", 0.5184, 0.8495, 0.7455], ["Ti", 0.8361, 0.4631, 0.8925], ["O", 0.5733, 0.2758, 0.7906], ["O", 0.3472, 0.0945, 0.8912], ["O", 0.5492, 0.7154, 0.6651], ["O", 0.2796, 0.151, 0.7777], ["O", 0.3055, 0.7287, 0.7913], ["O", 0.3792, 0.1537, 0.6718], ["Hf", 0.6442, 0.8288, 0.8764], ["O", 0.0109, 0.9033, 0.9072], ["O", 0.1616, 0.8294, 0.6742], ["Hf", 0.3372, 0.0023, 0.6986], ["O", 0.7315, 0.7224, 0.8997], ["O", 0.7878, 0.9902, 0.7769], ["O", 0.9705, 0.5481, 0.7824], ["O", 0.521, 0.0025, 0.9567], ["O", 0.8214, 0.1701, 0.9595], ["O", 0.9941, 0.0876, 0.734], ["Ti", 0.681, 0.1747, 0.9415], ["O", 0.2884, 0.8594, 0.9095], ["Ti", 0.3395, 0.25, 0.8766], ["Ti", 0.825, 0.6829, 0.8272], ["Ti", 0.8596, 0.8491, 0.7004], ["O", 0.1565, 0.3023, 0.6752], ["Ti", 0.9484, 0.1975, 0.76], ["O", 0.7419, 0.2598, 0.9036], ["O", 0.5077, 0.4987, 0.9563], ["O", 0.1428, 0.8214, 0.9574], ["O", 0.3578, 0.8817, 0.8455], ["O", 0.6523, 0.2964, 0.9606], ["O", 0.5315, 0.3656, 0.8824], ["O", 0.8507, 0.7317, 0.9599], ["Hf", 0.4692, 0.7658, 0.7006], ["O", 0.9304, 0.809, 0.7348], ["O", 0.551, 0.7372, 0.7948], ["O", 0.5696, 0.1528, 0.8584], ["Ti", 0.1118, 0.6827, 0.8052], ["Hf", 0.8568, 0.3927, 0.7071], ["O", 0.7117, 0.3516, 0.6776], ["Ti", 0.4661, 0.4976, 0.7482], ["Hf", 0.767, 0.1705, 0.8619], ["Ti", 0.1366, 0.6753, 0.6955], ["O", 0.4643, 0.7065, 0.8488], ["O", 0.0872, 0.296, 0.7846], ["Hf", 0.1317, 0.4592, 0.8637], ["O", 0.3364, 0.7044, 0.9585], ["O", 0.7676, 0.2959, 0.8245], ["Hf", 0.0933, 0.973, 0.7592], ["O", 0.7388, 0.5165, 0.9199], ["O", 0.7025, 0.8449, 0.7152], ["O", 0.3861, 0.4429, 0.7867], ["O", 0.2877, 0.7928, 0.7216], ["O", 0.1884, 0.5234, 0.9063], ["O", 0.0454, 0.2639, 0.8906], ["O", 0.1969, 0.0216, 0.7222], ["Ti", 0.3601, 0.8697, 0.7633], ["O", 0.6533, 0.9632, 0.8388], ["O", 0.3958, 0.2705, 0.8345], ["Ti", 0.1814, 0.338, 0.9204], ["Ti", 0.8745, 0.7164, 0.9213], ["O", 0.3492, 0.4092, 0.8994], ["Hf", 0.216, 0.2476, 0.8101], ["Ti", 0.4251, 0.9828, 0.8786], ["O", 0.1574, 0.3267, 0.9595], ["Ti", 0.454, 0.5723, 0.8215], ["O", 0.7501, 0.4213, 0.7434], ["O", 0.039, 0.0465, 0.7983], ["O", 0.5932, 0.5576, 0.8364], ["O", 0.983, 0.3107, 0.7245], ["O", 0.0073, 0.5062, 0.674], ["O", 0.4463, 0.0648, 0.7388], ["Hf", 0.6051, 0.3516, 0.8377], ["O", 0.6376, 0.8359, 0.9592], ["O", 0.8249, 0.8502, 0.8477], ["O", 0.9896, 0.6341, 0.9051], ["O", 0.5547, 0.9448, 0.8986], ["Hf", 0.157, 0.6616, 0.9323], ["O", 0.7504, 0.5214, 0.8008], ["O", 0.1421, 0.6024, 0.8371], ["Ti", 0.0055, 0.19, 0.6958], ["O", 0.1601, 0.1433, 0.8519], ["O", 0.8224, 0.7137, 0.6745], ["O", 0.2962, 0.1178, 0.9599]]}, "structure_after_r2scan": {"lattice_angstrom": [[9.567, 5.524, 0.0], [-9.567, 5.524, 0.0], [0.0, 0.0, 44.268]], "sites_fractional": [["Ga", 0.9991, 0.4966, 0.6317], ["Ga", 0.1665, 0.8331, 0.6313], ["Ga", 0.9948, 0.9983, 0.6337], ["Ga", 0.1637, 0.3284, 0.6342], ["Ga", 0.3291, 0.6631, 0.6342], ["Ga", 0.3366, 0.1678, 0.6342], ["Ga", 0.5041, 0.5191, 0.6334], ["Ga", 0.6521, 0.8178, 0.6321], ["Ga", 0.4971, 0.9924, 0.6359], ["Ga", 0.6672, 0.3348, 0.6376], ["Ga", 0.8336, 0.6672, 0.6329], ["Ga", 0.8292, 0.1661, 0.6354], ["N", 0.1644, 0.6651, 0.6183], ["N", 0.3351, 0.9989, 0.619], ["N", 0.1655, 0.1624, 0.6198], ["N", 0.3283, 0.4962, 0.6199], ["N", 0.493, 0.8296, 0.618], ["N", 0.5031, 0.3437, 0.6221], ["N", 0.672, 0.6663, 0.6163], ["N", 0.8233, 0.9943, 0.6208], ["N", 0.6617, 0.1647, 0.6214], ["N", 0.8325, 0.4997, 0.6197], ["N", 0.0001, 0.8352, 0.6193], ["N", 0.9978, 0.3284, 0.619], ["Ga", 0.1668, 0.6665, 0.5747], ["Ga", 0.3345, 1.0, 0.5753], ["Ga", 0.1669, 0.166, 0.5756], ["Ga", 0.3325, 0.4995, 0.5754], ["Ga", 0.4987, 0.8335, 0.5748], ["Ga", 0.5015, 0.3355, 0.5766], ["Ga", 0.6674, 0.6665, 0.5736], ["Ga", 0.8315, 0.9994, 0.5759], ["Ga", 0.6656, 0.1662, 0.5765], ["Ga", 0.8325, 0.4997, 0.5756], ["Ga", 0.9998, 0.8337, 0.575], ["Ga", 0.9997, 0.3323, 0.5752], ["N", 0.0, 0.5, 0.5607], ["N", 0.1667, 0.8333, 0.5607], ["N", 0.0, 0.0, 0.5607], ["N", 0.1667, 0.3333, 0.5607], ["N", 0.3333, 0.6667, 0.5607], ["N", 0.3333, 0.1667, 0.5607], ["N", 0.5, 0.5, 0.5607], ["N", 0.6667, 0.8333, 0.5607], ["N", 0.5, 0.0, 0.5607], ["N", 0.6667, 0.3333, 0.5607], ["N", 0.8333, 0.6667, 0.5607], ["N", 0.8333, 0.1667, 0.5607], ["Ga", 0.0, 0.5, 0.5165], ["Ga", 0.1667, 0.8333, 0.5165], ["Ga", 0.0, 0.0, 0.5165], ["Ga", 0.1667, 0.3333, 0.5165], ["Ga", 0.3333, 0.6667, 0.5165], ["Ga", 0.3333, 0.1667, 0.5165], ["Ga", 0.5, 0.5, 0.5165], ["Ga", 0.6667, 0.8333, 0.5165], ["Ga", 0.5, 0.0, 0.5165], ["Ga", 0.6667, 0.3333, 0.5165], ["Ga", 0.8333, 0.6667, 0.5165], ["Ga", 0.8333, 0.1667, 0.5165], ["N", 0.1667, 0.6667, 0.502], ["N", 0.3333, 1.0, 0.502], ["N", 0.1667, 0.1667, 0.502], ["N", 0.3333, 0.5, 0.502], ["N", 0.5, 0.8333, 0.502], ["N", 0.5, 0.3333, 0.502], ["N", 0.6667, 0.6667, 0.502], ["N", 0.8333, 1.0, 0.502], ["N", 0.6667, 0.1667, 0.502], ["N", 0.8333, 0.5, 0.502], ["N", 0.0, 0.8333, 0.502], ["N", 1.0, 0.3333, 0.502], ["Ga", 0.1667, 0.6667, 0.4578], ["Ga", 0.3333, 1.0, 0.4578], ["Ga", 0.1667, 0.1667, 0.4578], ["Ga", 0.3333, 0.5, 0.4578], ["Ga", 0.5, 0.8333, 0.4578], ["Ga", 0.5, 0.3333, 0.4578], ["Ga", 0.6667, 0.6667, 0.4578], ["Ga", 0.8333, 1.0, 0.4578], ["Ga", 0.6667, 0.1667, 0.4578], ["Ga", 0.8333, 0.5, 0.4578], ["Ga", 0.0, 0.8333, 0.4578], ["Ga", 1.0, 0.3333, 0.4578], ["N", 0.0, 0.5, 0.4433], ["N", 0.1667, 0.8333, 0.4433], ["N", 0.0, 0.0, 0.4433], ["N", 0.1667, 0.3333, 0.4433], ["N", 0.3333, 0.6667, 0.4433], ["N", 0.3333, 0.1667, 0.4433], ["N", 0.5, 0.5, 0.4433], ["N", 0.6667, 0.8333, 0.4433], ["N", 0.5, 0.0, 0.4433], ["N", 0.6667, 0.3333, 0.4433], ["N", 0.8333, 0.6667, 0.4433], ["N", 0.8333, 0.1667, 0.4433], ["Ga", 0.0, 0.5, 0.3991], ["Ga", 0.1667, 0.8333, 0.3991], ["Ga", 0.0, 0.0, 0.3991], ["Ga", 0.1667, 0.3333, 0.3991], ["Ga", 0.3333, 0.6667, 0.3991], ["Ga", 0.3333, 0.1667, 0.3991], ["Ga", 0.5, 0.5, 0.3991], ["Ga", 0.6667, 0.8333, 0.3991], ["Ga", 0.5, 0.0, 0.3991], ["Ga", 0.6667, 0.3333, 0.3991], ["Ga", 0.8333, 0.6667, 0.3991], ["Ga", 0.8333, 0.1667, 0.3991], ["N", 0.1667, 0.6667, 0.3847], ["N", 0.3333, 1.0, 0.3847], ["N", 0.1667, 0.1667, 0.3847], ["N", 0.3333, 0.5, 0.3847], ["N", 0.5, 0.8333, 0.3847], ["N", 0.5, 0.3333, 0.3847], ["N", 0.6667, 0.6667, 0.3847], ["N", 0.8333, 1.0, 0.3847], ["N", 0.6667, 0.1667, 0.3847], ["N", 0.8333, 0.5, 0.3847], ["N", 0.0, 0.8333, 0.3847], ["N", 1.0, 0.3333, 0.3847], ["H", 0.3333, 1.0, 0.3616], ["H", 0.1667, 0.1667, 0.3616], ["H", 0.3333, 0.5, 0.3616], ["H", 0.5, 0.8333, 0.3616], ["H", 0.6667, 0.6667, 0.3616], ["H", 0.6667, 0.1667, 0.3616], ["H", 0.8333, 0.5, 0.3616], ["H", 0.0, 0.8333, 0.3616], ["H", 1.0, 0.3333, 0.3616], ["Ga", 0.0027, 0.502, 0.9994], ["Ga", 0.1688, 0.834, 0.9991], ["Ga", 0.0025, 0.001, 0.0071], ["Ga", 0.1681, 0.3366, 0.0005], ["Ga", 0.3357, 0.6709, 0.0005], ["Ga", 0.3354, 0.1644, 0.9992], ["Ga", 0.5025, 0.5007, 0.9969], ["Ga", 0.6663, 0.8333, 1.0], ["Ga", 0.5041, 0.0018, 0.9991], ["Ga", 0.6667, 0.3336, 0.001], ["Ga", 0.8353, 0.6726, 0.999], ["Ga", 0.8361, 0.1707, 0.0007], ["N", 0.169, 0.6693, 0.0149], ["N", 0.3363, 0.9982, 0.0142], ["N", 0.1696, 0.1692, 0.0147], ["N", 0.3376, 0.5036, 0.0133], ["N", 0.5023, 0.836, 0.015], ["N", 0.4987, 0.3339, 0.0137], ["N", 0.6671, 0.6672, 0.0138], ["N", 0.8346, 0.0008, 0.0142], ["N", 0.668, 0.1667, 0.0156], ["N", 0.835, 0.5046, 0.0132], ["N", 0.004, 0.835, 0.0152], ["N", 0.002, 0.3357, 0.0149], ["Ga", 0.1672, 0.6671, 0.0584], ["Ga", 0.3341, 0.9993, 0.0581], ["Ga", 0.169, 0.1687, 0.0592], ["Ga", 0.335, 0.5013, 0.0579], ["Ga", 0.4998, 0.8341, 0.0586], ["Ga", 0.4997, 0.3339, 0.0579], ["Ga", 0.6661, 0.6661, 0.0579], ["Ga", 0.8317, 0.0, 0.0592], ["Ga", 0.6659, 0.1661, 0.0588], ["Ga", 0.8338, 0.5007, 0.0579], ["Ga", 0.0007, 0.8317, 0.0594], ["Ga", 0.0003, 0.3341, 0.0586], ["N", 0.0, 0.5, 0.0731], ["N", 0.1667, 0.8333, 0.0731], ["N", 0.0, 0.0, 0.0731], ["N", 0.1667, 0.3333, 0.0731], ["N", 0.3333, 0.6667, 0.0731], ["N", 0.3333, 0.1667, 0.0731], ["N", 0.5, 0.5, 0.0731], ["N", 0.6667, 0.8333, 0.0731], ["N", 0.5, 0.0, 0.0731], ["N", 0.6667, 0.3333, 0.0731], ["N", 0.8333, 0.6667, 0.0731], ["N", 0.8333, 0.1667, 0.0731], ["Ga", 0.0, 0.5, 0.1173], ["Ga", 0.1667, 0.8333, 0.1173], ["Ga", 0.0, 0.0, 0.1173], ["Ga", 0.1667, 0.3333, 0.1173], ["Ga", 0.3333, 0.6667, 0.1173], ["Ga", 0.3333, 0.1667, 0.1173], ["Ga", 0.5, 0.5, 0.1173], ["Ga", 0.6667, 0.8333, 0.1173], ["Ga", 0.5, 0.0, 0.1173], ["Ga", 0.6667, 0.3333, 0.1173], ["Ga", 0.8333, 0.6667, 0.1173], ["Ga", 0.8333, 0.1667, 0.1173], ["N", 0.1667, 0.6667, 0.1318], ["N", 0.3333, 1.0, 0.1318], ["N", 0.1667, 0.1667, 0.1318], ["N", 0.3333, 0.5, 0.1318], ["N", 0.5, 0.8333, 0.1318], ["N", 0.5, 0.3333, 0.1318], ["N", 0.6667, 0.6667, 0.1318], ["N", 0.8333, 1.0, 0.1318], ["N", 0.6667, 0.1667, 0.1318], ["N", 0.8333, 0.5, 0.1318], ["N", 0.0, 0.8333, 0.1318], ["N", 1.0, 0.3333, 0.1318], ["Ga", 0.1667, 0.6667, 0.176], ["Ga", 0.3333, 1.0, 0.176], ["Ga", 0.1667, 0.1667, 0.176], ["Ga", 0.3333, 0.5, 0.176], ["Ga", 0.5, 0.8333, 0.176], ["Ga", 0.5, 0.3333, 0.176], ["Ga", 0.6667, 0.6667, 0.176], ["Ga", 0.8333, 1.0, 0.176], ["Ga", 0.6667, 0.1667, 0.176], ["Ga", 0.8333, 0.5, 0.176], ["Ga", 0.0, 0.8333, 0.176], ["Ga", 1.0, 0.3333, 0.176], ["N", 0.0, 0.5, 0.1905], ["N", 0.1667, 0.8333, 0.1905], ["N", 0.0, 0.0, 0.1905], ["N", 0.1667, 0.3333, 0.1905], ["N", 0.3333, 0.6667, 0.1905], ["N", 0.3333, 0.1667, 0.1905], ["N", 0.5, 0.5, 0.1905], ["N", 0.6667, 0.8333, 0.1905], ["N", 0.5, 0.0, 0.1905], ["N", 0.6667, 0.3333, 0.1905], ["N", 0.8333, 0.6667, 0.1905], ["N", 0.8333, 0.1667, 0.1905], ["Ga", 0.0, 0.5, 0.2347], ["Ga", 0.1667, 0.8333, 0.2347], ["Ga", 0.0, 0.0, 0.2347], ["Ga", 0.1667, 0.3333, 0.2347], ["Ga", 0.3333, 0.6667, 0.2347], ["Ga", 0.3333, 0.1667, 0.2347], ["Ga", 0.5, 0.5, 0.2347], ["Ga", 0.6667, 0.8333, 0.2347], ["Ga", 0.5, 0.0, 0.2347], ["Ga", 0.6667, 0.3333, 0.2347], ["Ga", 0.8333, 0.6667, 0.2347], ["Ga", 0.8333, 0.1667, 0.2347], ["N", 0.1667, 0.6667, 0.2491], ["N", 0.3333, 1.0, 0.2491], ["N", 0.1667, 0.1667, 0.2491], ["N", 0.3333, 0.5, 0.2491], ["N", 0.5, 0.8333, 0.2491], ["N", 0.5, 0.3333, 0.2491], ["N", 0.6667, 0.6667, 0.2491], ["N", 0.8333, 1.0, 0.2491], ["N", 0.6667, 0.1667, 0.2491], ["N", 0.8333, 0.5, 0.2491], ["N", 0.0, 0.8333, 0.2491], ["N", 1.0, 0.3333, 0.2491], ["H", 0.3333, 1.0, 0.2722], ["H", 0.1667, 0.1667, 0.2722], ["H", 0.3333, 0.5, 0.2722], ["H", 0.5, 0.8333, 0.2722], ["H", 0.6667, 0.6667, 0.2722], ["H", 0.6667, 0.1667, 0.2722], ["H", 0.8333, 0.5, 0.2722], ["H", 0.0, 0.8333, 0.2722], ["H", 1.0, 0.3333, 0.2722], ["O", 0.426, 0.5828, 0.7259], ["Ti", 0.6499, 0.801, 0.7572], ["Ti", 0.4765, 0.847, 0.8183], ["O", 0.0342, 0.5229, 0.9594], ["Ti", 0.8009, 0.3479, 0.7875], ["O", 0.2845, 0.6444, 0.6756], ["Hf", 0.0191, 0.0692, 0.8817], ["O", 0.9095, 0.7751, 0.7875], ["O", 0.9839, 0.5907, 0.7216], ["O", 0.8005, 0.5246, 0.8598], ["O", 0.8555, 0.1906, 0.6772], ["O", 0.8498, 0.2198, 0.7802], ["O", 0.1938, 0.1645, 0.911], ["Hf", 0.8567, 0.6099, 0.7566], ["Ti", 0.8504, 0.997, 0.8163], ["O", 0.1847, 0.8439, 0.776], ["O", 0.4788, 0.9383, 0.677], ["O", 0.2801, 0.4231, 0.8374], ["Hf", 0.5696, 0.5328, 0.9139], ["O", 0.4991, 0.9785, 0.7911], ["O", 0.8179, 0.0226, 0.8884], ["Ti", 0.4553, 0.1977, 0.7623], ["O", 0.9369, 0.1554, 0.8394], ["Hf", 0.2259, 0.9915, 0.9269], ["O", 0.0267, 0.7361, 0.8325], ["O", 0.9426, 0.3886, 0.8701], ["O", 0.4683, 0.3277, 0.7354], ["O", 0.9632, 0.9993, 0.6757], ["O", 0.5206, 0.7002, 0.9091], ["Ti", 0.5104, 0.8279, 0.9363], ["O", 0.6692, 0.6184, 0.7517], ["O", 0.5198, 0.8462, 0.7438], ["Ti", 0.8504, 0.4693, 0.8927], ["O", 0.5892, 0.2677, 0.7913], ["O", 0.358, 0.0926, 0.8908], ["O", 0.5408, 0.689, 0.6635], ["O", 0.2817, 0.132, 0.7799], ["O", 0.3188, 0.7261, 0.7918], ["O", 0.3664, 0.1453, 0.6732], ["Hf", 0.6592, 0.83, 0.8755], ["O", 0.0257, 0.9086, 0.9075], ["O", 0.1645, 0.8223, 0.6741], ["Hf", 0.3351, 0.9952, 0.6993], ["O", 0.7475, 0.7253, 0.8976], ["O", 0.78, 0.952, 0.7761], ["O", 0.9855, 0.5433, 0.7837], ["O", 0.5273, 0.0056, 0.9564], ["O", 0.827, 0.1731, 0.9596], ["O", 0.0104, 0.0855, 0.7338], ["Ti", 0.6865, 0.1785, 0.9417], ["O", 0.3042, 0.8598, 0.9107], ["Ti", 0.3567, 0.2518, 0.8762], ["Ti", 0.8517, 0.6873, 0.8254], ["Ti", 0.859, 0.8358, 0.6992], ["O", 0.1501, 0.2941, 0.6753], ["Ti", 0.9934, 0.2066, 0.7621], ["O", 0.7492, 0.2633, 0.9041], ["O", 0.516, 0.5022, 0.9558], ["O", 0.151, 0.8222, 0.9573], ["O", 0.3681, 0.8766, 0.8452], ["O", 0.6582, 0.3009, 0.9606], ["O", 0.5475, 0.3665, 0.8825], ["O", 0.8574, 0.7384, 0.9599], ["Hf", 0.469, 0.7543, 0.7001], ["O", 0.9327, 0.7985, 0.7325], ["O", 0.5485, 0.7161, 0.7927], ["O", 0.5773, 0.1448, 0.859], ["Ti", 0.1255, 0.6816, 0.806], ["Hf", 0.8608, 0.3781, 0.7048], ["O", 0.7114, 0.348, 0.6776], ["Ti", 0.4816, 0.4874, 0.7493], ["Hf", 0.778, 0.177, 0.8634], ["Ti", 0.1394, 0.6685, 0.6955], ["O", 0.4844, 0.7101, 0.848], ["O", 0.1488, 0.3288, 0.7793], ["Hf", 0.1449, 0.4554, 0.864], ["O", 0.3464, 0.7055, 0.9584], ["O", 0.7779, 0.3058, 0.8279], ["Hf", 0.0849, 0.957, 0.7616], ["O", 0.7521, 0.5229, 0.9206], ["O", 0.6977, 0.8285, 0.7127], ["O", 0.4166, 0.4312, 0.7885], ["O", 0.2885, 0.7821, 0.7218], ["O", 0.2035, 0.5271, 0.9061], ["O", 0.0608, 0.2664, 0.8921], ["O", 0.1933, 0.9966, 0.7248], ["Ti", 0.3673, 0.8677, 0.7628], ["O", 0.674, 0.9678, 0.836], ["O", 0.41, 0.2697, 0.8349], ["Ti", 0.2001, 0.341, 0.9208], ["Ti", 0.8874, 0.722, 0.9214], ["O", 0.3647, 0.4129, 0.8981], ["Hf", 0.2311, 0.2461, 0.8095], ["Ti", 0.4374, 0.9828, 0.878], ["O", 0.17, 0.3308, 0.9597], ["Ti", 0.468, 0.5669, 0.8216], ["O", 0.7702, 0.3942, 0.7457], ["O", 0.0313, 0.0722, 0.7941], ["O", 0.6123, 0.5612, 0.8369], ["O", 0.9795, 0.2971, 0.726], ["O", 0.011, 0.5003, 0.6734], ["O", 0.4494, 0.0564, 0.7394], ["Hf", 0.6224, 0.3636, 0.8363], ["O", 0.6457, 0.8419, 0.9591], ["O", 0.8392, 0.8578, 0.8423], ["O", 0.0023, 0.6415, 0.9056], ["O", 0.5683, 0.9452, 0.8976], ["Hf", 0.1679, 0.6618, 0.932], ["O", 0.7627, 0.518, 0.8013], ["O", 0.1593, 0.5972, 0.8369], ["Ti", 0.0027, 0.1798, 0.6965], ["O", 0.1691, 0.1394, 0.8511], ["O", 0.8223, 0.7007, 0.6735], ["O", 0.307, 0.1203, 0.9599]]}, "definitions": "The barrier for holes is the channel's valence edge less the insulator's, and that for electrons is the insulator's conduction edge less the channel's. By our own rule, the glass's valence edge passes over one filled level for every 20 anions, which in oxides usually puts it 0.2 to 0.7 eV under the highest, and with nitrogen can put it further. Its conduction edge passes over up to as many empty levels that are spread over fewer than ten atoms.", "run_times": ["r²SCAN and HSE06 on the channel's crystal (4 atoms): 11 s on 16 vCPUs (Intel Xeon).", "melt, quench and vibrations of the glass with PET-MAD, 6 runs (105 atoms): 894 to 1,101 s each on 4 vCPUs (Intel Xeon).", "r²SCAN relaxation of the glass in the DFT code, 6 runs (105 atoms): 194 to 494 s each on 16 vCPUs (AMD EPYC).", "levels of the glass in the DFT code, once with HSE06 and twice with dielectric-dependent PBE0, 6 runs (105 atoms): 345 to 821 s each on 16 vCPUs (AMD EPYC, Intel Xeon).", "melt and quench of the insulator on the channel with PET-MAD, 10 runs (282 atoms): 1,257 to 3,407 s each on 16 vCPUs (AMD EPYC).", "r²SCAN relaxation of the stack in the DFT code, 10 runs (372 atoms): 469 to 1,020 s each on 16 vCPUs (AMD EPYC, Intel Xeon)."]}